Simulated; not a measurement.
{"formula": "Cu2HgSnTeS3", "space_group": "Cm", "property": "electric field gradients and quadrupole couplings", "method": {"name": "r²SCAN", "program": "dft", "known_error": "These runs use's own PAW data, which differ from the ground state's."}, "notes": ["The gradients are for atoms at rest. Vzz is the tensor's principal value of largest size. A coupling is the size of eQVzz/h, for the isotope's tabulated quadrupole moment Q (Stone, IAEA, INDC(NDS)-0833, 2021). A site's number counts its element's sites in the structure's order.", "Spin–orbit coupling is left out, which can move the gradients at and beside Hg, Sn and Te. In our tests it moved some heavy elements' by next to nothing, and Bi's in Bi₂Se₃ by over half.", "We haven't compared a gradient at Hg with measurement, so the known error doesn't cover it.", "The remaining notes are on the crystal's structure and ground state.", "r²SCAN puts Cu's and Ag's filled d levels too high, so such a compound's gap is typically 0.6 to 1.1 eV too narrow, and can close."], "caution": "Some of these results are doubtful; see the notes after them.", "values": {"sites": {"Cu": {"Vzz_1e21_V_per_m2": 2.2, "asymmetry": 0.47, "isotope": "63Cu", "quadrupole_coupling_size_MHz": 11.7, "highest_NQR_line_MHz": 6.07}, "Hg": {"Vzz_1e21_V_per_m2": -3.37, "asymmetry": 0.45, "Vzz_axis": "towards a neighbouring Te", "isotope": "201Hg", "quadrupole_coupling_size_MHz": 31.5, "highest_NQR_line_MHz": 16.3}, "Sn": {"Vzz_1e21_V_per_m2": -3.25, "asymmetry": 0.45}, "Te": {"Vzz_1e21_V_per_m2": 37.7, "asymmetry": 0.94}, "S1": {"Vzz_1e21_V_per_m2": 9.35, "asymmetry": 0.88, "isotope": "33S", "quadrupole_coupling_size_MHz": 15.7, "highest_NQR_line_MHz": 8.79}, "S2": {"Vzz_1e21_V_per_m2": 9.54, "asymmetry": 0.34, "isotope": "33S", "quadrupole_coupling_size_MHz": 16.0, "highest_NQR_line_MHz": 8.15}}}, "structure": {"cell": {"a": 8.133, "b": 8.127, "c": 6.918, "beta": 125.11}, "sites": [["Cu", "4b", 0, 0.2234, 0], ["Hg", "2a", 0.4889, 0, 0.4655], ["Sn", "2a", 0.9668, 0, 0.4674], ["Te", "2a", 0.3774, 0, 0.7744], ["S", "2a", 0.8794, 0, 0.7538], ["S", "4b", 0.3453, 0.2612, 0.1969]], "relaxed_in": "r²SCAN", "starting_structure": "a calculated one from the Open Quantum Materials Database"}, "ground_state": {"method": "r²SCAN", "program": "dft", "energy_above_hull_meV_per_atom": 70, "magnetic_order": "none"}, "notes_on_the_results": {"notes": ["At Cu, Sn, Te, S1 and S2, a coarser mesh of k-points may change the gradient by up to a quarter, or by 0.04 × 10²¹ V/m² where it is small.", "Where the asymmetry is near 1, Vzz's sign and axis say little."]}, "run_times": {"this_property": ["r²SCAN single point with electric field gradients (8 atoms, 2,000 k-points): 60 s on 16 vCPUs (Intel Xeon).", "r²SCAN single point with electric field gradients on a coarser k-mesh as a check (8 atoms, 1,089 k-points): 2.8 min on 4 vCPUs (Intel Xeon).", "Together these used 27 vCPU-minutes."]}}